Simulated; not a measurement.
{"formula": "NaY(BH4)4", "space_group": "C222_1", "property": "band gap under pressure", "method": {"name": "r²SCAN, from cells of slightly less and more volume with the shape and atoms relaxed, at 0 K", "program": "dft", "known_error": "In our tests of r²SCAN on nine mostly stiff crystals without moments, the gap's dE/d ln V was on average 1.0 eV from the measured one and its dE/dP 7 meV per GPa, though a soft crystal's error per GPa can be many times that."}, "notes": ["The remaining notes are on the crystal's structure and ground state.", "The gap in r²SCAN is typically 20 to 30% too narrow, by our tests."], "caution": "Some of these results are doubtful; see the notes after them.", "structure": {"cell": {"a": 8.561, "b": 12.145, "c": 9.133}, "sites": [["Na", "4a", 0.0645, 0, 0], ["Y", "4b", 0, 0.6547, 0.25], ["B", "8c", 0.0019, 0.2276, 0.9698], ["B", "8c", 0.2382, 0.4614, 0.7508], ["H", "8c", -0.0003, 0.1729, 0.4211], ["H", "8c", 0.0314, 0.3241, 0.9998], ["H", "8c", 0.102, 0.1976, 0.8807], ["H", "8c", 0.125, 0.2255, 0.5942], ["H", "8c", 0.1411, 0.4948, 0.8395], ["H", "8c", 0.1438, 0.0149, 0.7433], ["H", "8c", 0.1755, 0.466, 0.6291], ["H", "8c", 0.236, 0.1362, 0.2764]], "relaxed_in": "r²SCAN", "starting_structure": "a calculated one from the Materials Project"}, "values": {"gap_slope_with_pressure_meV_per_GPa": -1196, "gap_slope_with_log_volume_eV": 2.98, "least_direct_gap_slope_with_log_volume_eV": 3.49, "hydrostatic_bulk_modulus_GPa": 2.5}, "ground_state": {"method": "r²SCAN", "program": "dft", "energy_above_hull_meV_per_atom": 14, "band_gap_eV": 6.4, "magnetic_order": "none"}, "notes_on_the_results": {"notes": ["With 2% less and more volume (steps of 0.02 in ln V), and the shape and atoms relaxed, the pressure changes by +0.06 and −0.04 GPa, which is a bulk modulus of 2.5 GPa. Each 1% of volume changes a by 0.32%, b by 0.13% and c by 0.55%.", "The r²SCAN gap changes by −58 meV when squeezed and by +61 meV when stretched, so dE/d ln V is 2.98 eV and dE/dP is −1196.1 meV per GPa.", "The least direct gap changes by −69 meV when squeezed and by +71 meV when stretched, so its dE/d ln V is 3.49 eV and its dE/dP is −1397.8 meV per GPa.", "Its elastic constants didn't settle whether the structure is mechanically stable, and these results are for it with its symmetry kept."]}, "run_times": {"this_property": ["r²SCAN relaxation in a fixed cell, 8 runs (44 atoms, 96 k-points): from 17 s (1 step) to 46 s (5 steps) on 16 vCPUs (AMD EPYC), summing to 4.3 min.", "r²SCAN single point with band energies, 3 runs (44 atoms, 3×3×3 k-mesh, bands at 29 k-points): 13 to 14 s each on 16 vCPUs (AMD EPYC), summing to 41 s.", "Together these used 81 vCPU-minutes."]}}